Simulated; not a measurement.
{"formula": "YAg(IO3)4", "space_group": "Cc", "property": "Bader charges", "method": {"name": "r²SCAN+rVV10, with Bader's analysis of the density", "program": "our DFT code", "known_error": "In our tests on over 100 crystals, our DFT code's and VASP's mean charges of an element differed by 0.01 e in the median, and by about 0.3 e at most, in perchlorates, where our DFT code's match a calculation with all the electrons."}, "notes": ["Sites are numbered by element in the order of the structure's list, and are given only where an element's atoms differ by 0.05 e or more.", "A Bader charge is not an oxidation state: in a salt it's usually smaller, and in an alloy it also counts how the atoms share the space.", "Our own script averages the atoms' charges, and gives any maximum of the density on a bond between two like atoms of a non-metal or metalloid to those atoms.", "The values leave out spin–orbit coupling.", "The remaining notes are on the crystal's structure and ground state.", "r²SCAN+rVV10 puts Cu's and Ag's filled d levels too high, so such a compound's gap is typically 0.8 to 1.5 eV too narrow, and can close.", "With spin–orbit coupling a gap in r²SCAN+rVV10 is usually too narrow, so it needn't be nearer the real one than the gap without."], "caution": "The crystal's structure or ground state is in some doubt; see the notes after the results.", "structure": {"cell": {"a": 31.131, "b": 5.505, "c": 12.527, "beta": 91.02}, "sites": [["Ag", "4a", 0.0007, 0.205, -0.0016], ["Ag", "4a", 0.0731, 0.2618, 0.4149], ["Y", "4a", 0.1159, 0.288, 0.1199], ["Y", "4a", 0.4113, 0.1931, 0.1154], ["I", "4a", 0.0308, 0.2483, 0.6629], ["I", "4a", 0.1367, 0.1983, 0.827], ["I", "4a", 0.1937, 0.2462, 0.5286], ["I", "4a", 0.2319, 0.3101, 0.2561], ["I", "4a", 0.2946, 0.1822, 0.9844], ["I", "4a", 0.3328, 0.2578, 0.7135], ["I", "4a", 0.3917, 0.2944, 0.4072], ["I", "4a", 0.471, 0.2055, 0.8191], ["O", "4a", 0.0095, 0.0482, 0.3087], ["O", "4a", 0.0113, 0.4908, 0.8661], ["O", "4a", 0.0531, 0.4827, 0.574], ["O", "4a", 0.0603, -0.0015, 0.6037], ["O", "4a", 0.1008, 0.3999, 0.7486], ["O", "4a", 0.1041, 0.1703, 0.9448], ["O", "4a", 0.1157, 0.0921, 0.2798], ["O", "4a", 0.1467, 0.4371, 0.4975], ["O", "4a", 0.1674, 0.0389, 0.6203], ["O", "4a", 0.183, 0.4389, 0.1945], ["O", "4a", 0.1908, 0.0562, 0.4094], ["O", "4a", 0.2335, 0.5002, 0.374], ["O", "4a", 0.2589, 0.0105, 0.0692], ["O", "4a", 0.2696, 0.4742, 0.1738], ["O", "4a", 0.2918, 0.0033, 0.3652], ["O", "4a", 0.3367, 0.4339, 0.8366], ["O", "4a", 0.3448, 0.0563, 0.0403], ["O", "4a", 0.3602, 0.4657, 0.6251], ["O", "4a", 0.3783, 0.0539, 0.7433], ["O", "4a", 0.4134, 0.4348, 0.9682], ["O", "4a", 0.4236, 0.3359, 0.2875], ["O", "4a", 0.4279, 0.0817, 0.4773], ["O", "4a", 0.4669, 0.1009, 0.6804], ["O", "4a", 0.482, 0.3287, 0.0845]], "relaxed_in": "r²SCAN+rVV10", "starting_structure": "a calculated one from the Materials Project"}, "values": {"mean_charges_e": {"Ag": 0.76, "Y": 2.36, "I": 2.71, "O": -1.16}, "charges_of_unlike_sites_e": {"I1": 2.72, "I2": 2.73, "I3": 2.73, "I4": 2.69, "I5": 2.69, "I6": 2.73, "I7": 2.76, "I8": 2.64, "O1": -1.11, "O2": -1.1, "O3": -1.17, "O4": -1.17, "O5": -1.19, "O6": -1.15, "O7": -1.16, "O8": -1.19, "O9": -1.19, "O10": -1.19, "O11": -1.15, "O12": -1.13, "O13": -1.14, "O14": -1.14, "O15": -1.13, "O16": -1.15, "O17": -1.2, "O18": -1.18, "O19": -1.2, "O20": -1.18, "O21": -1.18, "O22": -1.18, "O23": -1.16, "O24": -1.17}, "mean_basin_volumes_Å3": {"Ag": 17.9, "Y": 12.3, "I": 16.1, "O": 14.5}}, "ground_state": {"method": "r²SCAN+rVV10", "program": "our DFT code", "energy_above_hull_meV_per_atom": 0, "magnetic_order": "none"}, "notes_on_the_results": {"notes": ["The remaining notes are on the crystal's structure and ground state.", "The ground state's band edges weren't searched for again with spin–orbit coupling, so its gap with that may be too wide."]}, "run_times": {"this_property": ["Our DFT code, r²SCAN+rVV10 single point with Bader charges (72 atoms, 40 k-points): 2.6 min on 16 vCPUs (Intel Xeon)."]}}